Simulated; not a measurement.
{"material": "amorphous SiO₂/largely crystalline HfO₂ with an oxide layer of 75% Pr and 25% Gd", "family": "dipole layers between amorphous silica and largely crystalline hafnia", "design": {"dopant": "Pr", "codopant": "Gd", "share": 25}, "added_cations_1e14_per_cm2": {"Gd": 1.81, "Pr": 5.44}, "method": "Learned potentials made this structure. NEP89 quenched the two films, and PET-MAD relaxed them, and then, with every mass set to 25 u, melted the middle of the stack at 5000 K, held it at 3200 K for 4.5 ps, cooled it to 1400 K in 9 ps and then to 100 K, and relaxed it. r²SCAN in VASP at 420 eV (PAW, Γ point, dipole correction) then relaxed it for up to 12 steps, towards 0.12 eV/Å. Atoms tagged 0 stayed where the potentials put them, and those tagged 2 moved as one body. A threshold shift is the vacuum step of a blank, which is the same stack with a layer of HfO₂, less this stack's. The learned potential is poor for open 4f shells, so it melted Y in place of Gd, and only the DFT relaxation tells the two apart. There Gd is trivalent, with its 4f electrons held in the core, so their levels are left out of the gap. The learned potential is poor for open 4f shells, so it melted La in place of Pr, and only the DFT relaxation tells the two apart. There Pr is trivalent, with its 4f electrons held in the core, so their levels are left out of the gap. Our DFT code has no PAW file of Eu, Gd or Yb with 4f in the core, so VASP calculated these cells. The undoped ones are our DFT code's.", "check_against_measurements": "This method missed its check: for six elements, differences between mean shifts were 0.32 V off, where 0.25 was allowed and predicting no change gives 0.44. That supports a large change's direction, and not its size. The other quantities are unchecked. Measured with Gd alone, in other stacks: about −0.35 V from a cap of unknown dose, though +0.11 V without the gate's silicon overlayer (Caraveo-Frescas et al., Applied Physics Letters, 2012). No measured shift was compared for Pr.", "limits": "There is no silicon channel, gate metal or fixed charge, and the layer was put at the interface by hand. The potentials have no explicit long-range electrostatics. PET-MAD's energies favour large dipoles more than r²SCAN's do, so it probably exaggerates differences between layers. The slab's free faces can set its gap. The melt's height is fixed by an assumed volume for each oxide, which the added thickness mostly repeats.", "note": "This is one small glass. Its step scatters from glass to glass by 0.6 to 1.2 V, depending on the layer, so only the mean of many is a prediction. A state's shares are of its weight inside VASP's PAW spheres, and another division would give other shares.", "caution": "Some of these results are doubtful; see the notes after them.", "zero_of_the_shifts": "The blank only adds HfO₂ to HfO₂, which should shift nothing, yet its vacuum step lies 0.26 ± 0.05 V from that of the stack with no layer, for an unknown cause. So the zero of these shifts is unsure by about that much, and those from the blank were mostly more negative than the measured ones.", "threshold_shift_of_all_cells_V": {"mean": -0.551, "standard_error": 0.065, "cells": 128, "mean_from_the_stack_with_no_layer": -0.287}, "r2SCAN": {"vacuum_step_hafnia_less_silica_eV": -1.775, "slab_gap_eV": 3.833, "highest_filled_state_shares": {"Si": 0.0, "O": 0.97, "Hf": 0.0, "Pr": 0.01, "Gd": 0.02}, "lowest_empty_state_shares": {"Si": 0.0, "O": 0.14, "Hf": 0.84, "Pr": 0.01, "Gd": 0.0}, "threshold_shift_V": -0.317, "largest_force_left_eV_per_angstrom": 0.088, "dopants": {"Gd": {"effective_coordination_number": 5.12, "oxygen_bond_angstrom": 2.276, "share_of_its_oxygens_on_Si": 0.67, "share_of_its_oxygens_on_Hf": 0.42}, "Pr": {"effective_coordination_number": 5.58, "oxygen_bond_angstrom": 2.427, "share_of_its_oxygens_on_Si": 0.53, "share_of_its_oxygens_on_Hf": 0.62}}, "Si_O_Si_bridges": 39, "oxygens_on_one_Si": 18, "O_O_bonds": 0}, "structure_from_the_learned_potentials": {"cell_angstrom": [10.5, 10.5, 30.0], "elements": "Si O Si Si Si O O O O Si O O Si O O O O O Si O O Si O O Si Si O Si O Si O O O O Si O O Si O Si O O O Si Si O Si Si Si O Si O O O Si O O O O O O O O Si O O O O O Si O O O Hf Hf Hf Hf Hf Hf O Hf O Hf O O O O O Hf Hf O O O O Hf O O O Hf O O O O O Hf O O O O Hf Hf Hf Hf O O O O O O O O Hf O Hf O O O Hf O O O O Hf O O O O Hf O Hf O O Hf O Pr O O Pr O Gd O Pr O O O O Pr O Gd O O O Pr Pr", "tags": "11110110001110111110001100100110001001000111100100111100011001000011011112122121111121212221122221111212121121221211221111211221112211222222122211111111111111111111", "positions_angstrom": [[7.772, 0.599, 15.317], [6.419, 0.691, 16.138], [6.255, 8.075, 11.843], [2.216, 7.157, 9.686], [8.864, 7.868, 6.624], [9.143, 3.607, 13.442], [1.276, 5.885, 10.011], [5.533, 2.681, 6.962], [7.373, 4.471, 6.322], [2.384, 2.802, 9.177], [2.731, 9.597, 13.056], [9.504, 4.318, 10.54], [1.353, 10.42, 13.572], [10.433, 10.126, 8.852], [4.26, 10.038, 10.757], [8.967, 1.274, 10.091], [9.04, 7.919, 10.679], [3.031, 1.562, 9.942], [7.878, 7.477, 9.679], [9.747, 3.645, 5.673], [7.304, 3.575, 8.766], [9.928, 2.061, 6.053], [4.628, 7.995, 12.276], [2.478, 6.347, 13.725], [4.35, 5.27, 9.081], [6.373, 3.944, 7.472], [2.351, 8.149, 10.947], [0.784, 9.171, 7.84], [3.167, 4.187, 8.962], [1.05, 5.642, 13.531], [10.171, 6.562, 13.542], [6.188, 0.344, 5.943], [8.029, 0.079, 7.788], [1.421, 7.861, 8.526], [0.6, 4.623, 10.69], [2.064, 2.247, 7.714], [4.922, 0.519, 8.295], [5.474, 3.359, 11.343], [10.311, 8.581, 6.703], [8.949, 4.845, 6.454], [3.718, 6.763, 9.161], [0.356, 9.063, 18.103], [6.816, 6.76, 12.638], [8.476, 4.591, 9.289], [4.484, 0.854, 9.838], [1.906, 10.106, 7.157], [2.13, 1.106, 6.58], [7.587, 3.148, 13.505], [5.07, 1.144, 6.795], [5.334, 5.141, 7.813], [7.19, 8.338, 15.678], [7.051, 9.332, 12.383], [5.445, 1.974, 10.488], [7.659, 5.872, 9.713], [7.746, 10.481, 6.182], [3.649, 1.097, 5.997], [9.071, 6.394, 5.949], [5.173, 4.712, 10.412], [10.487, 9.935, 12.83], [9.815, 1.931, 7.682], [0.899, 1.515, 5.582], [8.045, 9.52, 14.866], [9.45, 4.824, 8.011], [9.256, 0.728, 8.621], [8.181, 7.773, 8.109], [7.981, 8.925, 5.743], [1.337, 9.947, 15.167], [3.554, 6.2, 18.712], [8.751, 1.072, 5.465], [3.476, 9.008, 11.723], [6.406, 7.992, 10.206], [1.121, 3.178, 10.123], [1.971, 9.07, 20.179], [7.097, 9.167, 24.106], [5.08, 5.138, 17.696], [8.847, 6.583, 23.007], [5.345, 1.331, 23.004], [3.524, 5.101, 20.464], [5.345, 6.581, 23.008], [5.278, 6.335, 20.967], [7.025, 5.281, 20.453], [8.755, 9.131, 19.979], [0.473, 0.243, 16.871], [1.919, 3.787, 20.588], [1.844, 10.462, 24.475], [0.068, 1.026, 18.85], [0.1, 5.174, 22.527], [1.887, 6.334, 20.866], [0.096, 9.17, 24.106], [1.845, 6.581, 23.011], [0.092, 10.424, 22.522], [1.856, 1.041, 20.809], [5.423, 3.909, 20.38], [3.594, 10.419, 22.52], [0.096, 3.918, 24.108], [7.097, 2.444, 22.716], [1.843, 2.768, 24.532], [3.38, 8.884, 17.595], [8.983, 5.229, 14.814], [1.005, 4.638, 12.238], [8.83, 6.376, 20.805], [8.847, 8.019, 24.534], [1.654, 1.794, 17.081], [5.345, 10.46, 24.477], [7.184, 10.368, 20.432], [0.097, 7.7, 22.716], [8.613, 4.026, 19.976], [5.42, 9.321, 19.805], [8.844, 10.46, 24.481], [3.669, 10.17, 20.443], [8.847, 1.332, 23.006], [3.596, 9.168, 24.105], [0.006, 10.193, 20.314], [1.846, 8.021, 24.535], [1.418, 1.468, 13.251], [8.879, 0.989, 20.917], [7.098, 10.418, 22.521], [3.595, 7.694, 22.719], [7.385, 8.717, 17.263], [6.846, 1.033, 18.829], [3.722, 0.974, 18.87], [5.252, 2.338, 19.177], [0.095, 2.452, 22.713], [1.861, 2.257, 19.128], [0.409, 6.234, 18.8], [7.097, 7.694, 22.717], [8.843, 5.21, 24.478], [2.03, 7.69, 18.594], [0.365, 3.616, 18.705], [6.193, 3.438, 17.752], [5.346, 2.768, 24.53], [3.592, 5.167, 22.525], [0.125, 4.95, 20.342], [7.041, 4.278, 14.542], [7.093, 5.168, 22.522], [3.595, 2.445, 22.717], [5.344, 5.209, 24.48], [3.594, 3.916, 24.108], [8.847, 2.769, 24.534], [1.843, 1.333, 23.003], [5.33, 1.135, 20.941], [5.346, 8.019, 24.531], [7.096, 3.916, 24.106], [1.846, 5.211, 24.487], [10.074, 1.833, 11.943], [9.162, 0.965, 16.206], [6.996, 3.298, 11.999], [8.616, 2.806, 18.047], [1.703, 6.994, 16.667], [8.959, 8.37, 12.754], [9.293, 4.718, 16.668], [1.389, 4.746, 16.901], [4.463, 5.618, 15.942], [5.574, 8.403, 15.536], [6.708, 6.038, 18.557], [7.995, 6.978, 15.334], [3.138, 8.066, 15.332], [4.539, 3.598, 12.62], [5.438, 9.796, 17.534], [0.62, 4.709, 14.797], [3.59, 3.639, 18.545], [7.703, 1.579, 13.987], [8.858, 7.338, 18.402], [5.032, 5.55, 13.62]]}, "structure_after_r2SCAN": {"cell_angstrom": [10.5, 10.5, 30.0], "elements": "Si O Si Si Si O O O O Si O O Si O O O O O Si O O Si O O Si Si O Si O Si O O O O Si O O Si O Si O O O Si Si O Si Si Si O Si O O O Si O O O O O O O O Si O O O O O Si O O O Hf Hf Hf Hf Hf Hf O Hf O Hf O O O O O Hf Hf O O O O Hf O O O Hf O O O O O Hf O O O O Hf Hf Hf Hf O O O O O O O O Hf O Hf O O O Hf O O O O Hf O O O O Hf O Hf O O Hf O Pr O O Pr O Gd O Pr O O O O Pr O Gd O O O Pr Pr", "tags": "11110110001110111110001100100110001001000111100100111100011001000011011112122121111121212221122221111212121121221211221111211221112211222222122211111111111111111111", "positions_angstrom": [[7.858, 0.828, 15.217], [6.512, 1.012, 16.03], [6.252, 8.055, 11.853], [2.225, 7.169, 9.677], [8.864, 7.868, 6.624], [9.151, 3.829, 13.353], [1.279, 5.903, 9.993], [5.533, 2.681, 6.962], [7.373, 4.471, 6.322], [2.384, 2.802, 9.177], [2.729, 9.677, 13.002], [9.518, 4.31, 10.53], [1.418, 10.629, 13.491], [10.433, 10.126, 8.852], [4.298, 10.056, 10.752], [8.974, 1.287, 10.091], [9.044, 7.975, 10.642], [3.044, 1.57, 9.947], [7.874, 7.486, 9.672], [9.747, 3.645, 5.673], [7.304, 3.575, 8.766], [9.928, 2.061, 6.053], [4.615, 8.017, 12.292], [2.499, 6.431, 13.638], [4.35, 5.27, 9.081], [6.373, 3.944, 7.472], [2.365, 8.177, 10.928], [0.784, 9.171, 7.84], [3.167, 4.187, 8.962], [1.054, 5.742, 13.467], [10.191, 6.683, 13.437], [6.188, 0.344, 5.943], [8.029, 0.079, 7.788], [1.421, 7.861, 8.526], [0.611, 4.643, 10.668], [2.064, 2.247, 7.714], [4.922, 0.519, 8.295], [5.491, 3.38, 11.318], [10.311, 8.581, 6.703], [8.949, 4.845, 6.454], [3.718, 6.763, 9.161], [0.338, 9.302, 17.912], [6.771, 6.715, 12.613], [8.475, 4.589, 9.292], [4.502, 0.873, 9.832], [1.906, 10.106, 7.157], [2.13, 1.106, 6.58], [7.613, 3.324, 13.409], [5.07, 1.144, 6.795], [5.334, 5.141, 7.813], [7.209, 8.566, 15.578], [7.028, 9.318, 12.41], [5.464, 2.006, 10.454], [7.679, 5.88, 9.735], [7.746, 10.481, 6.182], [3.649, 1.097, 5.997], [9.071, 6.394, 5.949], [5.146, 4.747, 10.43], [10.513, 10.169, 12.794], [9.815, 1.931, 7.682], [0.899, 1.515, 5.582], [8.108, 9.746, 14.803], [9.45, 4.824, 8.011], [9.256, 0.728, 8.621], [8.181, 7.773, 8.109], [7.981, 8.925, 5.743], [1.415, 10.21, 15.098], [3.554, 6.496, 18.574], [8.751, 1.072, 5.465], [3.488, 9.039, 11.696], [6.404, 7.991, 10.215], [1.125, 3.186, 10.126], [1.978, 9.372, 19.978], [7.094, 9.44, 23.959], [5.09, 5.434, 17.584], [8.844, 6.856, 22.86], [5.342, 1.604, 22.858], [3.512, 5.412, 20.324], [5.342, 6.853, 22.861], [5.275, 6.616, 20.833], [7.022, 5.56, 20.316], [8.753, 9.429, 19.837], [0.524, 0.527, 16.759], [1.929, 4.072, 20.449], [1.841, 10.735, 24.328], [0.11, 1.257, 18.728], [0.097, 5.447, 22.381], [1.876, 6.599, 20.758], [0.093, 9.443, 23.96], [1.842, 6.854, 22.864], [0.089, 10.696, 22.376], [1.864, 1.322, 20.696], [5.412, 4.216, 20.211], [3.591, 10.692, 22.374], [0.093, 4.19, 23.962], [7.094, 2.717, 22.57], [1.84, 3.041, 24.385], [3.354, 9.152, 17.38], [8.961, 5.419, 14.731], [1.018, 4.687, 12.214], [8.821, 6.668, 20.656], [8.844, 8.292, 24.387], [1.621, 2.147, 16.978], [5.342, 10.733, 24.33], [7.178, 10.658, 20.298], [0.094, 7.973, 22.57], [8.584, 4.3, 19.877], [5.409, 9.632, 19.682], [8.841, 10.733, 24.334], [3.656, 10.464, 20.308], [8.844, 1.605, 22.859], [3.593, 9.44, 23.958], [0.004, 10.457, 20.195], [1.842, 8.294, 24.388], [1.535, 1.656, 13.098], [8.878, 1.26, 20.777], [7.095, 10.69, 22.374], [3.592, 7.966, 22.572], [7.369, 8.963, 17.166], [6.846, 1.337, 18.719], [3.712, 1.255, 18.732], [5.236, 2.633, 19.038], [0.092, 2.724, 22.567], [1.858, 2.542, 19.028], [0.415, 6.485, 18.665], [7.094, 7.967, 22.571], [8.84, 5.482, 24.331], [2.013, 7.985, 18.359], [0.316, 3.851, 18.653], [6.186, 3.726, 17.638], [5.343, 3.041, 24.384], [3.589, 5.44, 22.378], [0.114, 5.222, 20.213], [7.029, 4.421, 14.458], [7.09, 5.441, 22.376], [3.592, 2.718, 22.57], [5.341, 5.482, 24.334], [3.591, 4.189, 23.961], [8.844, 3.041, 24.387], [1.84, 1.606, 22.856], [5.319, 1.439, 20.801], [5.343, 8.292, 24.384], [7.093, 4.188, 23.959], [1.842, 5.484, 24.341], [10.056, 1.998, 11.931], [9.233, 1.226, 16.106], [7.037, 3.401, 11.898], [8.601, 3.04, 17.956], [1.708, 7.207, 16.512], [9.04, 8.536, 12.699], [9.25, 4.89, 16.58], [1.341, 4.959, 16.843], [4.48, 5.909, 15.829], [5.596, 8.665, 15.403], [6.727, 6.316, 18.433], [8.038, 7.206, 15.253], [3.2, 8.234, 15.164], [4.586, 3.547, 12.625], [5.428, 10.107, 17.378], [0.585, 4.863, 14.75], [3.574, 3.925, 18.416], [7.829, 1.745, 13.844], [8.856, 7.624, 18.322], [4.961, 5.573, 13.526]]}, "notes_on_the_results": {"known_limit": "Where our DFT code holds a lanthanide's 4f shell in the core, it uses pslibrary's PAW files with an added f projector. That projector was set by agreement with VASP, so a repeat in VASP isn't wholly independent. "}, "run_times": ["melt and quench of 2 cells with the learned potential PET-MAD, 64 runs (164 atoms): 1,934 to 5,823 s each on 4 vCPUs (AMD EPYC, Intel Xeon).", "r²SCAN relaxation in VASP, 128 runs (164 atoms): 898 to 4,539 s each on 16 vCPUs (AMD EPYC, Intel Xeon).", "HSE06 single point in VASP, 4 runs (164 atoms): 1,324 to 2,390 s each on 16 vCPUs (AMD EPYC, Intel Xeon)."]}